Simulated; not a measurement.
{"formula": "SrEu2SbBr3", "space_group": "P4/mmm", "property": "Bader charges", "method": {"name": "r²SCAN+rVV10, with Bader's analysis of the density", "program": "our DFT code", "known_error": "In our tests on over 100 crystals, our DFT code's and VASP's mean charges of an element differed by 0.01 e in the median, and by about 0.3 e at most, in perchlorates, where our DFT code's match a calculation with all the electrons."}, "notes": ["A Bader charge is not an oxidation state: in a salt it's usually smaller, and in an alloy it also counts how the atoms share the space.", "Our own script averages the atoms' charges, and gives any maximum of the density on a bond between two like atoms of a non-metal or metalloid to those atoms.", "Electrons between the atoms, as in an electride, count as an atom's unless the density has a maximum there.", "The values leave out spin–orbit coupling.", "The remaining notes are on the crystal's structure and ground state.", "r²SCAN can make the volume of a compound of divalent Eu 5% too small."], "caution": "The crystal's structure or ground state is in some doubt; see the notes after the results.", "structure": {"cell": {"a": 6.297, "c": 6.336}, "sites": [["Sr", "1a", 0, 0, 0], ["Eu", "2e", 0, 0.5, 0.5], ["Sb", "1b", 0, 0, 0.5], ["Br", "1d", 0.5, 0.5, 0.5], ["Br", "2f", 0, 0.5, 0]], "relaxed_in": "r²SCAN+rVV10", "starting_structure": "a calculated one from the Open Quantum Materials Database"}, "values": {"mean_charges_e": {"Sr": 1.49, "Eu": 1.43, "Sb": -1.88, "Br": -0.83}, "mean_basin_volumes_Å3": {"Sr": 20.1, "Eu": 22.5, "Sb": 51.3, "Br": 43.3}}, "ground_state": {"method": "r²SCAN+rVV10", "program": "our DFT code", "energy_above_hull_meV_per_atom": 52, "magnetic_order": "ferromagnetic", "kind_of_order_is_decided_in_this_method": false}, "notes_on_the_results": {"notes": ["The remaining notes are on the crystal's structure and ground state.", "The magnetic order is undecided, since the lowest states are too close to rank with confidence.", "r²SCAN puts europium's filled 4f states too high, which often closes a gap, and then makes its magnetic order unreliable. In that functional the crystal's electrons nearly fill whole bands, so the real one may well be a semiconductor.", "Spin–orbit coupling takes the ground state's density of states at the Fermi level from 0.02 to 0.10 per eV per atom.", "r²SCAN+rVV10 can choose the wrong magnetic order in a metal."]}, "run_times": {"this_property": ["Our DFT code, r²SCAN+rVV10 single point with Bader charges (7 atoms, 384 k-points, spin-polarised): 31 s on 16 vCPUs (Intel Xeon)."]}}